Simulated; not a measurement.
{"formula": "LaAgZnAs2", "space_group": "P3m1", "property": "surface energy and band edges", "of": {"face": "(1 0 -1 2)", "terminations": ["As, with Zn at 0.20 Å beneath it as cut", "As, with Ag at 0.28 Å beneath it as cut"]}, "method": {"name": "r²SCAN on a slab, with HSE06 for the band edges that are marked so", "program": "dft", "known_error": "In our tests on ten faces, ionisation energies were on average 0.4 eV off in HSE06 and 0.8 in r²SCAN, and up to 1.1 and 1.7 too low (MgO), and seven faces' affinities 0.3 and 0.4 eV off on average, and up to 0.9 and 1.2; the surface energy is untested."}, "notes": ["The slab's two sides differ, so its energy and stress are their means, and any pair of numbers is in the order of the terminations.", "The slab is bare and stoichiometric. A learned potential (PET-OMat) chose its cut and starting positions, from which r²SCAN relaxed it, with its middle held. A reconstruction may have been missed."], "structure": {"cell": {"a": 4.334, "c": 7.013}, "sites": [["La", "1a", 0, 0, 0], ["Ag", "1b", "1/3", "2/3", 0.3516], ["Zn", "1c", "2/3", "1/3", 0.6082], ["As", "1b", "1/3", "2/3", 0.7359], ["As", "1c", "2/3", "1/3", 0.2401]], "relaxed_in": "r²SCAN", "starting_structure": "a calculated one from the Materials Project", "slab": {"atoms": 40, "thickness_A": 20.5, "surface_cell": {"a": 4.33, "b": 10.27, "gamma": 90.0}}}, "values": {"mean_surface_energy_J_per_m2": 0.57, "ionisation_energy_eV": [4.24, 3.98], "electron_affinity_eV": [3.68, 3.42], "ionisation_energy_hse06_eV": [4.33, 4.07], "electron_affinity_hse06_eV": [3.54, 3.29], "mean_tensile_surface_stress_averaged_over_directions_N_per_m": 0.1, "outer_atoms_move_out_from_slab_middle_A": [{"As": -0.02}, {"As": 0.04}]}, "ground_state": {"method": "r²SCAN", "program": "dft", "energy_above_hull_meV_per_atom": 23, "magnetic_order": "none"}, "notes_on_the_results": {"notes": ["The cut breaks 4.5 Ag–As (2.62 to 2.70 Å), 4.5 La–As (3.02 to 3.11 Å) and 4.5 Zn–As (2.58 to 2.66 Å) bonds per nm², besides 4.5 Ag–Zn (3.08 Å) and 4.5 La–Ag (3.51 Å) contacts, for the two new faces together.", "The remaining notes are on the crystal's structure and ground state.", "At its size, the gap in r²SCAN is typically 20 to 40% too narrow, by our tests, and can be under half the real one."]}, "run_times": {"this_property": ["The learned potential PET-OMat, first guess at the structure, which DFT may not use (5 atoms): 8 s on 4 vCPUs (AMD EPYC).", "The learned potential PET-OMat, screening and relaxations of candidate slabs, 5 runs (at most 128 atoms): from 31 s (1 face) to 3.2 min (12 faces) on 16 vCPUs (AMD EPYC), summing to 6.6 min.", "r²SCAN single point, 11 runs: from 27 s (30 atoms, 21 k-points, cell with vacuum) to 7.4 min (45 atoms, 65 k-points, cell with vacuum) on 16 vCPUs (Intel Xeon), summing to 20 min.", "r²SCAN single point, 10 runs: from 11 s (5 atoms, 245 k-points) to 2.0 min (5 atoms, 1,820 k-points) on 4 vCPUs (Intel Xeon), summing to 6.7 min.", "r²SCAN relaxation in a fixed cell, 4 runs (cell with vacuum, 5 steps): from 49 s (30 atoms, 12 k-points) to 99 s (40 atoms, 18 k-points) on 16 vCPUs (Intel Xeon), summing to 4.3 min.", "r²SCAN single point with band energies, 2 runs (cell with vacuum): 2.1 min (45 atoms, 16 k-points, bands at 20 k-points) and 3.2 min (40 atoms, 21 k-points, bands at 21 k-points) on 16 vCPUs (Intel Xeon).", "r²SCAN single point with band energies, 2 runs (5 atoms, bands at 1 k-point): 10 s (144 k-points) and 10 s (196 k-points) on 4 vCPUs (Intel Xeon).", "HSE06 single point (5 atoms, 144 k-points): 13 s on 16 vCPUs (AMD EPYC).", "HSE06 single point, 2 runs (30 atoms, cell with vacuum): 98 s (9 k-points) and 4.3 min (8 k-points) on 16 vCPUs (Intel Xeon).", "Together these used 12 vCPU-hours.", "These runs were for 5 cuts of its faces together."]}}